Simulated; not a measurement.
{"formula": "BaMg2Pt3", "space_group": "P6/mmm", "property": "relaxed structure and formation energy", "method": {"name": "r²SCAN", "program": "our DFT code", "known_error": "On alloys and other crystals with few anions or none in our tests, it missed measured formation enthalpies by 0.05 eV per atom and volumes by 1.5% on average. Its competing phases and elements may have used any of our builds. Put on one zero, their energies agreed within 0.13 meV per atom in nine of ten, but about one magnetic run in fifty ended in another state."}, "notes": ["A learned potential took the relaxation's first steps, and DFT finished it. No distortion of lower symmetry was looked for, except any that an order of spins or orbitals brings, so the crystal may be unstable against one.", "The values with spin–orbit coupling rest on a further run, with no atom moved. All the others leave it out. In our tests on six compounds, our DFT code and VASP differed by 0.01 eV per atom on average in the coupling's effect on the formation energy.", "The hull is built from a list of measured and predicted phases of these elements, in the same method. Most of those were relaxed by a learned potential and then loosely by DFT, which in a few left the potential's cell as it was.", "In our tests the cohesive energies of 22 transition metals missed by 0.4 eV per atom on average, and a compound carries its elements' errors in proportion.", "The states at the Fermi level are averaged over about 0.1 eV.", "The formation energy is relative to bcc Ba, hcp Mg and fcc Pt.", "Our list of phases has no other structure of this formula, so none was compared."], "structure": {"cell": {"a": 5.796, "c": 4.152}, "sites": [["Ba", "1a", 0, 0, 0], ["Mg", "2c", "1/3", "2/3", 0], ["Pt", "3g", 0.5, 0, 0.5]], "relaxed_in": "r²SCAN", "before_relaxation": {"source": "a calculated one from the Alexandria database", "space_group": "P6/mmm", "cell": {"a": 5.866, "c": 4.165}, "sites": [["Ba", "1a", 0, 0, 0], ["Mg", "2c", "1/3", "2/3", 0], ["Pt", "3g", 0.5, 0, 0.5]]}}, "values": {"formation_energy_eV_per_atom": -0.808, "energy_above_hull_meV_per_atom": 98, "cohesive_energy_eV_per_atom": 4.56, "band_gap_eV": 0.0, "states_at_fermi_level_per_eV_per_atom": 0.38, "unenhanced_sommerfeld_coefficient_mJ_per_K2_per_mol_of_atoms": 0.89, "density_g_per_cm3": 10.6, "volume_Å3_per_atom": 20.13, "magnetic_order": "none", "formation_energy_with_spin_orbit_eV_per_atom": -0.772, "band_gap_with_spin_orbit_eV": 0.0, "states_at_fermi_level_with_spin_orbit_per_eV_per_atom": 0.4, "dimensions_of_bonding": 3, "is_polar": false, "nearest_neighbours_Å": {"Mg–Pt": 2.67, "Ba–Mg": 3.35}, "neighbours": {"Ba": "6 Mg at 3.35 Å, 12 Pt at 3.56 Å and 2 Ba at 4.15 Å", "Mg": "6 Pt at 2.67 Å, 3 Mg at 3.35 Å and 3 Ba at 3.35 Å", "Pt": "4 Mg at 2.67 Å, 4 Pt at 2.90 Å and 4 Ba at 3.56 Å [icosahedron]"}, "lowest_mixture_of_other_formulas": [{"formula": "MgPt", "space_group": "P4/mmm", "share_of_atoms": 0.667, "formation_energy_eV_per_atom": -0.912, "structure_is_by_analogy": true}, {"formula": "BaPt", "space_group": "P6_3/mmc", "share_of_atoms": 0.333, "formation_energy_eV_per_atom": -0.893, "structure_is_from": "the Materials Project"}], "energy_above_that_mixture_meV_per_atom": 98}, "notes_on_the_results": {"notes": ["No lower state came from starting with parallel spins."]}, "run_times": {"relaxation_and_ground_state": ["The learned potential PET-MAD, first guess at the structure, which DFT may not use (6 atoms): 14 s on 4 vCPUs (AMD EPYC).", "Our DFT code, r²SCAN single point, 5 runs (6 atoms): from 10 s (324 k-points, light settings) to 22 s (972 k-points) on 4 vCPUs (Intel Xeon), summing to 84 s.", "Our DFT code, r²SCAN relaxation (6 atoms, 441 k-points, 5 steps): 16 s on 4 vCPUs (Intel Xeon).", "Our DFT code, r²SCAN relaxation (6 atoms, 972 k-points, 4 steps): 5 s on 16 vCPUs (AMD EPYC).", "Our DFT code, r²SCAN single point with band energies (6 atoms, 490 k-points, bands at 171 k-points): 8 s on 4 vCPUs (AMD EPYC).", "Our DFT code, r²SCAN single point with density of states (6 atoms, 175 k-points, 1,400-point k-mesh for the density of states): 10 s on 4 vCPUs (Intel Xeon).", "Our DFT code, r²SCAN+SOC single point with density of states (6 atoms, 175 k-points, 1,400-point k-mesh for the density of states): 18 s on 16 vCPUs (Intel Xeon).", "Together these used 15 vCPU-minutes."]}}